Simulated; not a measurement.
{"formula": "NbMnRuSi", "space_group": "F-43m", "property": "relaxed structure and formation energy", "method": {"name": "r²SCAN", "program": "dft", "known_error": "On alloys and other crystals with few anions or none in our tests, it missed measured formation enthalpies by 0.05 eV per atom and volumes by 1.5% on average. Its competing phases and elements may have used any of our builds. Put on one zero, their energies agreed within 0.13 meV per atom in nine of ten, but about one magnetic run in fifty ended in another state."}, "notes": ["A learned potential took the relaxation's first steps, and DFT finished it. No distortion of lower symmetry was looked for, except any that an order of spins or orbitals brings, so the crystal may be unstable against one.", "The hull is built from a list of measured and predicted phases of these elements, in the same method. Most of those were relaxed by a learned potential and then loosely by DFT, which in a few left the potential's cell as it was.", "In our tests the cohesive energies of 22 transition metals missed by 0.4 eV per atom on average, and a compound carries its elements' errors in proportion.", "The states at the Fermi level are averaged over about 0.1 eV.", "Our list of phases has no other structure of this formula, so none was compared."], "structure": {"cell": {"a": 5.969}, "sites": [["Nb", "4a", 0, 0, 0], ["Mn", "4c", 0.25, 0.25, 0.25], ["Ru", "4d", 0.75, 0.75, 0.75], ["Si", "4b", 0.5, 0.5, 0.5]], "relaxed_in": "r²SCAN", "before_relaxation": {"source": "a calculated one from the Open Quantum Materials Database", "space_group": "F-43m", "cell": {"a": 6.007}, "sites": [["Nb", "4a", 0, 0, 0], ["Mn", "4c", 0.25, 0.25, 0.25], ["Ru", "4d", 0.75, 0.75, 0.75], ["Si", "4b", 0.5, 0.5, 0.5]]}}, "values": {"formation_energy_eV_per_atom": -0.435, "energy_above_hull_meV_per_atom": 129, "cohesive_energy_eV_per_atom": 5.59, "band_gap_eV": 0.0, "states_at_fermi_level_per_eV_per_atom": 0.06, "unenhanced_sommerfeld_coefficient_mJ_per_K2_per_mol_of_atoms": 0.13, "density_g_per_cm3": 8.65, "volume_Å3_per_atom": 13.29, "magnetic_order": "none", "dimensions_of_bonding": 3, "is_polar": false, "nearest_neighbours_Å": {"Mn–Si": 2.58, "Nb–Mn": 2.58, "Ru–Si": 2.58}, "neighbours": {"Nb": "4 Mn at 2.58 Å, 4 Ru at 2.58 Å and 6 Si at 2.98 Å", "Mn": "4 Nb at 2.58 Å, 4 Si at 2.58 Å and 6 Ru at 2.98 Å", "Ru": "4 Si at 2.58 Å, 4 Nb at 2.58 Å and 6 Mn at 2.98 Å", "Si": "4 Mn at 2.58 Å, 4 Ru at 2.58 Å and 6 Nb at 2.98 Å"}, "lowest_mixture_of_other_formulas": [{"formula": "NbRuSi", "space_group": "Pnma", "share_of_atoms": 0.562, "formation_energy_eV_per_atom": -0.732, "structure_is_by_analogy": true}, {"formula": "Mn3Ru", "space_group": "P4/mmm", "share_of_atoms": 0.25, "formation_energy_eV_per_atom": -0.151, "structure_is_from": "our own calculations"}, {"formula": "NbMnSi", "space_group": "Pnma", "share_of_atoms": 0.188, "formation_energy_eV_per_atom": -0.61, "structure_is_by_analogy": true}], "energy_above_that_mixture_meV_per_atom": 129}, "notes_on_the_results": {"notes": ["The formation energy is relative to bcc Nb, antiferromagnetic δ-Mn (lower in r²SCAN than its usual form), hcp Ru and diamond Si.", "This is the lowest state found from five collinear starts. With the two compared states relaxed and with the full k-points, the best magnetic state is antiferromagnetic, with moments of up to 2.9 μB, and lies 331 meV per Mn higher.", "It has no gap, as the valence and conduction bands overlap, by at least 0.27 eV."]}, "run_times": {"relaxation_and_ground_state": ["The learned potential PET-OMat, first guess at the structure, which DFT may not use (4 atoms): 9 s on 4 vCPUs (AMD EPYC).", "r²SCAN single point, 7 runs: from 5 s (4 atoms, 9×9×9 k-mesh, light settings) to 37 s (8 atoms, 768 k-points, spin-polarised) on 4 vCPUs (AMD EPYC), summing to 95 s.", "r²SCAN relaxation, 2 runs (4 atoms): 7 s (9×9×9 k-mesh, 5 steps) and 16 s (16×16×16 k-mesh, 3 steps) on 4 vCPUs (AMD EPYC).", "r²SCAN relaxation (8 atoms, 294 k-points, spin-polarised, 6 steps): 17 s on 16 vCPUs (AMD EPYC).", "r²SCAN single point (4 atoms, 8×8×8 k-mesh, spin-polarised, light settings): 11 s on 4 vCPUs (AMD EPYC).", "r²SCAN single point with band energies, 3 runs (4 atoms, 1,024 k-points): from 5 s (bands at 5 k-points) to 15 s (bands at 413 k-points) on 4 vCPUs (AMD EPYC), summing to 30 s.", "Together these used 16 vCPU-minutes."]}}